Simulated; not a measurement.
{"formula": "Ta3Al2N", "space_group": "P4_132", "property": "Bader charges", "method": {"name": "r²SCAN, with Bader's analysis of the density", "program": "our DFT code", "known_error": "In our tests on over 100 crystals, our DFT code's and VASP's mean charges of an element differed by 0.01 e in the median, and by about 0.3 e at most, in perchlorates, where our DFT code's match a calculation with all the electrons."}, "notes": ["A Bader charge is not an oxidation state: in a salt it's usually smaller, and in an alloy it also counts how the atoms share the space.", "Our own script averages the atoms' charges, and gives any maximum of the density on a bond between two like atoms of a non-metal or metalloid to those atoms.", "Electrons between the atoms, as in an electride, count as an atom's unless the density has a maximum there.", "The values leave out spin–orbit coupling."], "values": {"mean_charges_e": {"Ta": 0.48, "Al": 0.19, "N": -1.8}, "mean_basin_volumes_Å3": {"Ta": 16.6, "Al": 13.1, "N": 10.0}}, "structure": {"cell": {"a": 7.004}, "sites": [["Ta", "12d", 0.125, 0.2046, 0.4546], ["Al", "8c", 0.0711, 0.0711, 0.0711], ["N", "4a", 0.375, 0.375, 0.375]], "relaxed_in": "r²SCAN", "starting_structure": "a calculated one from the Alexandria database"}, "ground_state": {"method": "r²SCAN", "program": "our DFT code", "energy_above_hull_meV_per_atom": 2, "magnetic_order": "none"}, "run_times": {"this_property": ["Our DFT code, r²SCAN single point with Bader charges (24 atoms, 256 k-points): 64 s on 4 vCPUs (AMD EPYC)."]}}